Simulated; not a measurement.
{"formula": "C12H12CdI2N6", "space_group": "P-1", "property": "Bader charges", "method": {"name": "r²SCAN+rVV10, with Bader's analysis of the density", "program": "our DFT code", "known_error": "In our tests on over 100 crystals, our DFT code's and VASP's mean charges of an element differed by 0.01 e in the median, and by about 0.3 e at most, in perchlorates, where our DFT code's match a calculation with all the electrons."}, "notes": ["Sites are numbered by element in the order of the structure's list, and are given only where an element's atoms differ by 0.05 e or more.", "A Bader charge is not an oxidation state: in a salt it's usually smaller, and in an alloy it also counts how the atoms share the space.", "Our own script averages the atoms' charges, and gives any maximum of the density on a bond between two like atoms of a non-metal or metalloid to those atoms.", "The values leave out spin–orbit coupling.", "The remaining notes are on the crystal's structure and ground state.", "The gap in r²SCAN+rVV10 is typically 20 to 30% too narrow, by our tests."], "structure": {"cell": {"a": 4.063, "b": 7.872, "c": 12.34, "alpha": 91.58, "beta": 92.91, "gamma": 97.23}, "sites": [["Cd", "1a", 0, 0, 0], ["C", "2i", 0.0138, 0.6558, 0.8379], ["C", "2i", 0.0005, 0.4434, 0.2575], ["C", "2i", 0.1505, 0.1233, 0.2587], ["C", "2i", 0.1795, 0.227, 0.3537], ["C", "2i", 0.26, 0.2675, 0.5587], ["C", "2i", 0.3009, 0.1655, 0.4582], ["N", "2i", 0.0562, 0.1828, 0.1637], ["N", "2i", 0.0963, 0.3862, 0.3529], ["N", "2i", 0.442, 0.0271, 0.4511], ["H", "2i", 0.0665, 0.4275, 0.7442], ["H", "2i", 0.0177, 0.3134, 0.5557], ["H", "2i", 0.0867, 0.6069, 0.9155], ["H", "2i", 0.2051, -0.0078, 0.2603], ["H", "2i", 0.2977, 0.1934, 0.6303], ["H", "2i", 0.4434, 0.3827, 0.5636], ["I", "2i", 0.5146, 0.2222, 0.9012]], "relaxed_in": "r²SCAN+rVV10", "starting_structure": "a measured one from the Crystallography Open Database"}, "values": {"mean_charges_e": {"Cd": 1.02, "C": 0.48, "N": -1.13, "H": 0.09, "I": -0.53}, "charges_of_unlike_sites_e": {"C1": 0.53, "C2": 0.58, "C3": 0.56, "C4": 0.57, "C5": -0.04, "C6": 0.69, "N1": -1.32, "N2": -1.26, "N3": -0.82, "H1": 0.09, "H2": 0.07, "H3": 0.11, "H4": 0.13, "H5": 0.06, "H6": 0.07}, "mean_basin_volumes_Å3": {"Cd": 17.4, "C": 9.5, "N": 14.9, "H": 6.3, "I": 47.2}}, "ground_state": {"method": "r²SCAN+rVV10", "program": "our DFT code", "energy_above_hull_meV_per_atom": 249, "magnetic_order": "none"}, "run_times": {"this_property": ["Our DFT code, r²SCAN+rVV10 single point with Bader charges (33 atoms, 112 k-points): 24 s on 16 vCPUs (AMD EPYC)."]}}